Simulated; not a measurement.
{"formula": "Hf5CN4", "space_group": "R-3m", "property": "surface energy and work function", "of": {"face": "(0 0 0 1)", "termination": "half a plane of Hf, with N at 1.31 Å, Hf at 2.59 Å, N at 3.87 Å and Hf at 5.26 Å beneath it as cut"}, "method": {"name": "r²SCAN on a slab", "program": "dft", "known_error": "In our r²SCAN tests, work functions were 0.2 eV too low on average and up to 0.7 (37 faces of 16 crystals), and five elements' mean surface energies within 21% of measurement; compounds' are untested."}, "notes": ["The surface stress is rough: in our test on one face of a metal, it went from 0.8 to 1.9 N/m with the mesh and the thickness.", "The cut leaves half of one plane on each side, and a face that ends in a whole plane can have very different values.", "The cut breaks 55.7 Hf–Hf (3.19 to 3.22 Å) and 33.4 Hf–N (2.28 Å) bonds per nm², for the two new faces together.", "The slab is bare and stoichiometric. A learned potential (PET-OMat) chose its cut and starting positions, from which r²SCAN relaxed it. A reconstruction may have been missed, and no other thickness was tried.", "The values leave out spin–orbit coupling.", "The remaining notes are on the crystal's structure and ground state.", "Another structure of this formula, one from Alexandria in space group I4/m, lies 16 meV per atom below the crystal."], "structure": {"cell": {"a": 3.221, "c": 39.337}, "sites": [["Hf", "3a", 0, 0, 0], ["Hf", "6c", 0, 0, 0.1995], ["Hf", "6c", 0, 0, 0.3992], ["C", "3b", 0, 0, 0.5], ["N", "6c", 0, 0, 0.0984], ["N", "6c", 0, 0, 0.2999]], "relaxed_in": "r²SCAN", "starting_structure": "a calculated one, made by putting other elements into a structure from the Materials Project or the Crystallography Open Database and relaxing it with the learned potential PET-OMat", "slab": {"atoms": 20, "thickness_A": 13.1, "surface_cell": {"a": 3.22, "b": 5.58, "gamma": 90.0}}}, "values": {"surface_energy_J_per_m2": 2.81, "work_function_eV": 4.23, "tensile_surface_stress_averaged_over_directions_N_per_m": 1.3, "outer_atoms_move_out_from_slab_middle_A": {"Hf": -0.18}}, "ground_state": {"method": "r²SCAN", "program": "dft", "energy_above_hull_meV_per_atom": 28, "magnetic_order": "none"}, "notes_on_the_results": {"notes": ["Another cut of this face gives 2.6 J/m², as the mean of its two sides."]}, "run_times": {"this_property": ["The learned potential PET-OMat, first guess at the structure, which DFT may not use (10 atoms): 9 s on 4 vCPUs (AMD EPYC).", "The learned potential PET-OMat, screening and relaxations of candidate slabs, 3 runs (at most 112 atoms): from 36 s (1 face) to 2.2 min (14 faces) on 16 vCPUs (AMD EPYC), summing to 4.6 min.", "r²SCAN relaxation in a fixed cell, 5 runs (cell with vacuum): from 11 s (10 atoms, 144 k-points, 5 steps) to 3.2 min (80 atoms, 24 k-points, 7 steps) on 16 vCPUs (AMD EPYC), summing to 7.5 min.", "r²SCAN single point, 9 runs: from 17 s (10 atoms, 1,445 k-points) to 2.5 min (80 atoms, 51 k-points, cell with vacuum) on 16 vCPUs (AMD EPYC), summing to 12 min.", "r²SCAN single point (10 atoms, 289 k-points, cell with vacuum): 25 s on 4 vCPUs (AMD EPYC).", "Together these used 6.5 vCPU-hours.", "These runs were for 5 cuts of its faces together."]}}